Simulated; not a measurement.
{"formula": "Y5Tl4In", "space_group": "P4/mmm", "property": "magnetic ground state among collinear orders", "method": {"name": "r²SCAN", "program": "dft", "known_error": "On metals with no moment on V to Ni or in an f shell in our tests, it told rightly whether a magnet has a net moment or is an antiferromagnet in 4 of 7, gave moments to 7 of 18 that have no magnetic order, and made weak magnets' moments several times too large. Its competing phases and elements may have used any of our builds. Put on one zero, their energies agreed within 0.13 meV per atom in nine of ten, but about one magnetic run in fifty ended in another state."}, "notes": ["The moments are spins alone, and a site's is that within a sphere whose radius is about 0.4 of its atom's shortest bond.", "A label such as Y1 counts that element's sites, in the structure's order.", "The values with spin–orbit coupling rest on a further run, with no atom moved and the spins started along c. All the others leave it out."], "caution": "Some of these results are doubtful; see the notes after them.", "structure": {"cell": {"a": 3.778, "c": 18.88}, "sites": [["Y", "1a", 0, 0, 0], ["Y", "2g", 0, 0, 0.2008], ["Y", "2g", 0, 0, 0.401], ["Tl", "2h", 0.5, 0.5, 0.1004], ["Tl", "2h", 0.5, 0.5, 0.3009], ["In", "1d", 0.5, 0.5, 0.5]], "relaxed_in": "r²SCAN", "starting_structure": "a calculated one from the Alexandria database"}, "values": {"magnetic_order": "ferrimagnetic", "kind_of_order_is_decided_in_this_method": false, "net_moment_μB_per_formula_unit": 0.08, "magnetisation_T": 0.003, "site_moments_μB": {"Y1": -0.08, "Y2": 0.08}, "spin_polarisation_at_fermi_level_percent": -3, "with_spin_orbit": {"net_spin_moment_μB_per_formula_unit": 0.07}, "without_it_on_the_same_k_points": {"net_spin_moment_μB_per_formula_unit": 0.11}, "list_of_orders": [{"order": "weak moments", "energy_meV_per_magnetic_atom": 0}, {"order": "no moments", "energy_meV_per_magnetic_atom": 1.8}]}, "ground_state": {"method": "r²SCAN", "program": "dft", "energy_above_hull_meV_per_atom": 30}, "notes_on_the_results": {"notes": ["A second start reached a lower form with another magnetic state, so the kind of order isn't decided.", "By their coarse meshes of k-points, the list's energies can be several meV off.", "The polarisation is averaged over about 0.1 eV, and is negative since it favours the minority spin.", "Started from a learned potential's guess instead, DFT relaxes the crystal into another form, with space group P4/mmm and 26.81 Å³ per atom, which is 5 meV per atom lower, and which the energy above the hull doesn't count. That form is antiferromagnetic, with moments of up to 0.20 μB within atomic spheres.", "The magnetic order is undecided, since the lowest states are too close to rank with confidence. The values are for one of them. Spins are opposed in all of the Y1–Y2 pairs at 3.79 Å and in none of the Y1–Y1 pairs at 5.34 Å. DFT often gives a metal weak moments that the real one lacks, so this one's may not be real.", "This is the lowest state found from nine collinear starts. The list's distances and energies, per magnetic atom, are from rougher runs with fewer k-points, on the structure relaxed from parallel spins. With the two compared states relaxed and with the full k-points, the best other state whose large spins aren't parallel, which has no moments, lies 0.9 meV per magnetic atom higher. The atoms that count as magnetic here are 3/5 of the Y."]}}